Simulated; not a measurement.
{"formula": "CaMn2As2", "space_group": "I4/mmm", "property": "magnetic ground state among collinear orders", "method": {"name": "r²SCAN", "program": "dft", "known_error": "On insulators without a U in our tests, it told rightly whether a magnet has a net moment or is an antiferromagnet in 124 of 135, missed measured ordered moments by 0.4 μB on average, and gave an order to 9 of 22 that really have none. Its competing phases and elements may have used any of our builds. Put on one zero, their energies agreed within 0.13 meV per atom in nine of ten, but about one magnetic run in fifty ended in another state."}, "notes": ["The moments are spins alone, and a site's is that within a sphere whose radius is about 0.4 of its atom's shortest bond."], "caution": "Some of these results are doubtful; see the notes after them.", "structure": {"cell": {"a": 4.005, "c": 12.754}, "sites": [["Ca", "2a", 0, 0, 0], ["Mn", "4d", 0, 0.5, 0.25], ["As", "4e", 0, 0, 0.3704]], "relaxed_in": "r²SCAN", "starting_structure": "a calculated one from the Alexandria database"}, "values": {"magnetic_order": "antiferromagnetic", "kind_of_order_is_decided_in_this_method": true, "net_moment_μB_per_formula_unit": 0.0, "site_moments_μB": {"Mn": [3.81, -3.81]}, "list_of_orders": [{"order": "the ground state's order (spins opposed in all of the Mn–Mn pairs at 2.83 Å and all at 6.38 Å)", "energy_meV_per_magnetic_atom": -424}, {"order": "spins opposed in all of the Mn–Mn pairs at 2.83 Å and none at 6.38 Å", "energy_meV_per_magnetic_atom": -393}, {"order": "spins opposed in half of the Mn–Mn pairs at 2.83 Å and none at 6.38 Å", "energy_meV_per_magnetic_atom": -285}, {"order": "spins opposed in half of the Mn–Mn pairs at 2.83 Å and half at 6.38 Å", "energy_meV_per_magnetic_atom": -233}, {"order": "parallel spins", "energy_meV_per_magnetic_atom": 0}]}, "ground_state": {"method": "r²SCAN", "program": "dft", "energy_above_hull_meV_per_atom": 84}, "notes_on_the_results": {"notes": ["By their coarse meshes of k-points, the list's energies can be several meV off.", "In a separate calculation of its elastic constants at 0 K, a strain lowered the structure's energy, so it came out mechanically unstable. These values are for it undistorted.", "The crystal lies 84 meV per atom above another structure of this formula, one from the Materials Project in space group P-3m1.", "Spins are opposed in all of the Mn–Mn pairs at 2.83 Å and in none at 4.00 Å. The spins form alternating (101) layers, 1.9 Å apart.", "This is the lowest state found from 15 collinear starts. The list's distances and energies, per Mn, are from rougher runs with fewer k-points, on one structure close to the final one. With the two compared states relaxed and with the full k-points, this state lies 393 meV per Mn below parallel spins. The list leaves out further states, from +2.7 up. In the list, the states at −285, −233 and 0 are metals.", "Calculated moments can open a gap as narrow as this crystal's in one that is really a metal, as r²SCAN's do in TaSe₂, though a real gap may also be wider."]}}